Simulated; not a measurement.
{"formula": "Rh3Ir4", "space_group": "I4/mmm", "property": "Mössbauer parameters", "of": {"nucleus": "193Ir"}, "method": {"name": "r²SCAN", "program": "dft", "known_error": "These runs use's own PAW data, which differ from the ground state's."}, "notes": ["Spin–orbit coupling is left out, which can move the gradients at and beside Ir. In our tests it moved some heavy elements' by next to nothing, and Bi's in Bi₂Se₃ by over half.", "The line was fitted to shifts from −2.26 to +0.26 mm/s, so one outside that range may be further off."], "values": {"sites": {"Ir1": {"isomer_shift_mm_per_s": 0.35, "quadrupole_splitting_mm_per_s": 0.02, "Vzz_1e21_V_per_m2": 0.15, "asymmetry": 0, "Vzz_axis": "along c"}, "Ir2": {"isomer_shift_mm_per_s": 0.3, "quadrupole_splitting_mm_per_s": 0.13, "Vzz_1e21_V_per_m2": 0.86, "asymmetry": 0, "Vzz_axis": "along c"}}, "mean_isomer_shift_mm_per_s": 0.32}, "structure": {"cell": {"a": 2.705, "c": 26.784}, "sites": [["Rh", "2a", 0, 0, 0], ["Rh", "4e", 0, 0, 0.2861], ["Ir", "4e", 0, 0, 0.1428], ["Ir", "4e", 0, 0, 0.4277]], "relaxed_in": "r²SCAN", "starting_structure": "a calculated one from the Alexandria database"}, "ground_state": {"method": "r²SCAN", "program": "dft", "energy_above_hull_meV_per_atom": 9, "magnetic_order": "none"}, "notes_on_the_results": {"notes": ["The parameters are for atoms at rest. Velocities are for the γ ray of 73 keV. The splitting has the sign of eQVzz, for the ground level's tabulated quadrupole moment Q of +751 mb (Stone, IAEA, INDC(NDS)-0833, 2021). A site's number counts its element's sites in the structure's order.", "By Löwdin's projections in the DFT code, Ir1's d orbitals hold 7.82 electrons, and dxy + dx²−y² − (dxz + dyz)/2 − dz² is 0.00, with z along the axis of Vzz; Ir2's d orbitals hold 7.84 electrons, and dxy + dx²−y² − (dxz + dyz)/2 − dz² is 0.00, with z along the axis of Vzz. These counts move charge from anions to cations, so they compare only between sites with like neighbours, and to about 0.03 electron. A positive imbalance makes Vzz more positive, but uneven p orbitals, which aren't counted, often outweigh it.", "The isomer shift is against Ir metal, from the density at the nucleus by a straight line that is fitted to the measured shifts of 7 sites. So few sites make the known error itself unsure, and five of them are complex ions, which we calculated in salts of our own choice."]}, "run_times": {"this_property": ["r²SCAN single point with electric field gradients (7 atoms, 3,872 k-points): 76 s on 4 vCPUs (Intel Xeon).", "r²SCAN single point with electric field gradients on a coarser k-mesh as a check (7 atoms, 2,187 k-points): 21 s on 4 vCPUs (Intel Xeon).", "r²SCAN single point (7 atoms, 900 k-points): 21 s on 4 vCPUs (AMD EPYC).", "Together these used 7.9 vCPU-minutes."]}}